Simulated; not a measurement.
{"formula": "CaFeB14", "space_group": "Imma", "property": "magnetic ground state among collinear orders", "method": {"name": "r²SCAN", "program": "dft", "known_error": "On insulators without a U in our tests, it told rightly whether a magnet has a net moment or is an antiferromagnet in 124 of 135, missed measured ordered moments by 0.4 μB on average, and gave an order to 9 of 22 that really have none. Its competing phases and elements may have used any of our builds. Put on one zero, their energies agreed within 0.13 meV per atom in nine of ten, but about one magnetic run in fifty ended in another state."}, "notes": ["The moments are spins alone, and a site's is that within a sphere whose radius is about 0.4 of its atom's shortest bond.", "r²SCAN puts the magnetic metals Cr, Fe and Co too low in energy beside many of their compounds, so one that has been made can seem unstable, most of all where that element is among its competing phases.", "In an intermetallic compound, boride, carbide or silicide of a transition metal, the gap in r²SCAN can be too wide as well as too narrow."], "caution": "Some of these results are doubtful; see the notes after them.", "structure": {"cell": {"a": 5.861, "b": 10.522, "c": 8.281}, "sites": [["Ca", "4e", 0, 0.25, 0.64], ["Fe", "4c", 0.25, 0.25, 0.25], ["B", "8h", 0, 0.0876, 0.1671], ["B", "8h", 0, 0.1402, 0.3716], ["B", "8h", 0, 0.1659, 0.9664], ["B", "16j", 0.1597, 0.0584, 0.8384], ["B", "16j", 0.2481, 0.0792, 0.0453]], "relaxed_in": "r²SCAN", "starting_structure": "a calculated one from the Alexandria database"}, "values": {"magnetic_order": "antiferromagnetic", "kind_of_order_is_decided_in_this_method": true, "net_moment_μB_per_formula_unit": 0.0, "site_moments_μB": {"Fe": [2.77, -2.77]}, "list_of_orders": [{"order": "the ground state's order (spins opposed in all of the Fe–Fe pairs at 2.93 Å and none at 6.71 Å)", "energy_meV_per_magnetic_atom": -176}, {"order": "spins opposed in all of the Fe–Fe pairs at 2.93 Å and half at 6.71 Å", "energy_meV_per_magnetic_atom": -168}, {"order": "spins opposed in all of the Fe–Fe pairs at 2.93 Å and all at 6.71 Å", "energy_meV_per_magnetic_atom": -158}, {"order": "spins opposed in half of the Fe–Fe pairs at 2.93 Å and all at 6.71 Å", "energy_meV_per_magnetic_atom": -150}, {"order": "parallel spins", "energy_meV_per_magnetic_atom": 0}]}, "ground_state": {"method": "r²SCAN", "program": "dft", "energy_above_hull_meV_per_atom": 53}, "notes_on_the_results": {"notes": ["By their coarse meshes of k-points, the list's energies can be several meV off.", "Spins are opposed in all of the Fe–Fe pairs at 2.93 Å. The spins form alternating (100) layers, 2.9 Å apart.", "This is the lowest state found from nine collinear starts. The list's distances and energies, per Fe, are from rougher runs with fewer k-points, on the structure relaxed from parallel spins. With the two compared states relaxed and with the full k-points, this state lies 187 meV per Fe below parallel spins. The list leaves out further states, from −138 up. In the list, the state at 0 is a metal."]}}